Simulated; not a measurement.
{"step": "Al(N(CH3)2)* → Al* + N(CH3)2*", "face": "Ni₂Al₃(10-11)", "about": "Part of a network of reactions for the thermal atomic layer deposition of Ni2Al3 on itself. The slab was cut from the crystal at rev-vdW-DF2's lattice (a = 4.023, c = 4.895 Å), and is 8.5 Å thick, with its lowest 56% of atoms held and Al outermost. In rev-vdW-DF2 it had the lowest surface energy of 27 endings of 9 low-index faces that aren't polar, each in its smallest cell, at chemical potentials midway between those of the film's equilibria with its two neighbouring solids. In rev-vdW-DF2's tests of this slab with Cl, CO and an adatom, a finer k-mesh than the energies' moved an energy of adsorption by up to 0.01 eV (0.9%), a wider cell (where the site was the same) by 0.01 eV (0.9%), and more held layers by 0.04 eV (2.9%), where the percentages are of those energies' mean size.", "method": "Plane-wave PAW DFT in our DFT code. rev-vdW-DF2 made the structures and vibrations, from starts that learned potentials proposed, and r²SCAN+rVV10, optB88-vdW and RPBE are single points on those structures. optB88-vdW is close kin to rev-vdW-DF2, so their agreement shows little, and RPBE has no dispersion, so it binds large fragments too weakly. A star marks what is adsorbed. Each fragment is alone in its cell on a clean face, where a film that grows is crowded and rough. Energies are electronic, with no zero-point energy unless they say so. The slab is Al60Ni30, with its lowest 50 atoms held, in a cell of 1.21 nm² by 25 Å, with a dipole correction. Its k-mesh is 2×2 shifted for structures and 3×3 for energies, which are extrapolated from a Gaussian smearing of 0.2 eV. Each energy had a search for lower electronic states. rev-vdW-DF2's also tested for a magnet, and the other methods have spin only where it found one. Wavenumbers are with the slab held still, so by the reduced mass the stretch of a bond to one of its atoms is too low, by up to about half where that atom is much the lighter. Reactants and products are each at their lowest found, and apart, from runs that aren't among those timed here. Atoms count as bonded within 1.22 times the sum of their covalent radii plus 0.1 Å, and hollows of different stacking aren't told apart.", "search": "The learned potential PET-MAD began 18 scans and 40 guesses with the bonds half made, and refined the lowest, which it also tried at 24 other places. Another learned potential climbed from 32 copies of the lowest tops. DFT tried 4 of the lowest paths, and a lower one may exist. Moves between sites and conformers are taken to be faster than the step. One calculator jumped between all these structures, which is the likely cause of any warning on its trajectory's energy.", "known_errors": ["Against 15 barriers of small molecules on Ru, Rh, Ir and NiAl, derived from measurements (three are those of functionals that match molecular beams, one of them RPBE), the mean absolute error was 0.41 eV (46% of the mean size) in rev-vdW-DF2, 0.50 (55%) in r²SCAN+rVV10, 0.35 (39%) in optB88-vdW and 0.16 (18%) in RPBE. On average rev-vdW-DF2 put the 7 from the gas 0.56 eV (77%) too low, the 5 splittings on the surface 0.29 eV (31%) too low and the 3 recombinations 0.28 eV (22%) too high. In rev-vdW-DF2, 29 differences between them of over 0.2 eV (0.87 on average) were 58% off, and 86% had the right sign. So rev-vdW-DF2 missed our pass mark (0.2 eV and 25%, with differences under 50% off and 85% right in sign). RPBE met it. Trends between faces are barely tested. No measured case had a halogen, a precursor or a large ligand, or was on Mo or a silicide.", "In all 26 whole reactions that were checked against tabulated enthalpies (of metal halides, carbonyls and RuO₄), all four methods put the way from the gaseous precursor to the film too far uphill, by a mean 1.6 to 1.9 eV a molecule (47% to 57% of the mean size). Their spread doesn't show this error, and how it's shared among the steps is unknown.", "A random 162 steps were searched again on PET-MAD alone, about three times as hard and from another seed. In rev-vdW-DF2 its top was over 0.1 eV lower (about 14% of a typical barrier) in 24, and that much higher in 11. Only 10 of the lower ones were converged saddles that lead to the products, and those were at most 0.5 eV lower.", "As a test of the program alone, VASP made r²SCAN+rVV10 single points on the same structures for 1099 steps of smaller fragments without spin. Its barriers differed from our DFT code's by a mean 0.004 eV (0.6% of their mean size), and by at most 0.03."], "outcome": "The top is a saddle that was converged on DFT's forces, with a negative curvature along its mode. DFT relaxations from its two sides gave the structures before and after it. Those could stop at 0.05 eV/Å, so either may be a shelf and no true minimum.", "top_above_the_reactants_eV": {"rev-vdW-DF2": 0.74, "r²SCAN+rVV10": 0.92, "optB88-vdW": 0.71, "RPBE": 0.69, "range": "0.23 eV, 30% of their mean size (0.21 eV without RPBE)"}, "reaction_energy_eV": {"rev-vdW-DF2": -0.52, "r²SCAN+rVV10": -0.48, "optB88-vdW": -0.52, "RPBE": -0.66, "range": "0.18 eV, 33% of their mean size (0.04 eV without RPBE)", "signs": "agree"}, "rates": {"about": "By transition-state theory, at kT/h over the highest in free energy of the top and the two sides, with no tunnelling, diffusion or count of equivalent paths. Where two fragments meet, a constant is per site, and is to be multiplied by both coverages. The adsorbate's atoms vibrate harmonically on a rigid slab, with imaginary modes and those under 50 cm⁻¹ raised to that, which understates the entropy of what is loosely bound.", "°C": [200, 300, 400], "forward": {"rev-vdW-DF2_zero_point_change_to_the_top_eV": -0.06, "rev-vdW-DF2_prefactor_over_the_top_at_300_°C_per_s": "1.9e+13", "log10_rate_constant_per_s": {"rev-vdW-DF2": [6.0, 7.3, 8.3], "r²SCAN+rVV10": [4.0, 5.7, 6.9], "optB88-vdW": [6.3, 7.5, 8.4], "RPBE": [6.5, 7.7, 8.6], "range": [2.5, 2.0, 1.7], "range_without_RPBE": [2.3, 1.8, 1.5]}}, "backward": {"rev-vdW-DF2_zero_point_change_to_the_top_eV": -0.05, "rev-vdW-DF2_prefactor_over_the_top_at_300_°C_per_s": "2.7e+13", "log10_rate_constant_per_s": {"rev-vdW-DF2": [0.5, 2.8, 4.5], "r²SCAN+rVV10": [-0.9, 1.6, 3.4], "optB88-vdW": [0.8, 3.1, 4.7], "RPBE": [-0.4, 2.0, 3.8], "range": [1.7, 1.5, 1.3], "range_without_RPBE": [1.7, 1.5, 1.3]}}}, "in_rev-vdW-DF2": {"apart": {"Al(N(CH3)2)*": "Al to 4 Al; N to 1 Al", "Al*": "Al to 4 Al", "N(CH3)2*": "N to 2 Al"}, "along_the_path": {"before": {"eV_against_the_top_on_the_structures_mesh": -0.78, "parting_Al1–N6_Å": 2.01, "bonded": "Al to 4 Al; N to 1 Al"}, "top": {"eV_against_the_top_on_the_structures_mesh": 0.0, "parting_Al1–N6_Å": 2.94, "bonded": "Al to 4 Al; N to 1 Al"}, "after": {"eV_against_the_top_on_the_structures_mesh": -0.78, "parting_Al1–N6_Å": 3.69, "bonded": "Al to 4 Al; N to 2 Al"}}, "at_the_top": {"bonds_to_the_slab_Å": {"Al1–Al(s)": [2.63, 2.67, 2.75, 2.83], "N6–Al(s)": [1.9]}, "own_bonds_Å": {"C2–N6": 1.46, "N6–C7": 1.46}, "bader_charge_e": -0.64, "bader_charges_e": {"Al1": 0.17, "C2": 0.33, "N6": -1.37, "C7": 0.32}, "work_function_eV": {"clean": 3.87, "with_it": 3.92}, "largest_move_of_a_slab_atom_Å": 0.47, "wavenumbers_cm-1": "189i 80 105 125 146 163 188 203 239 262 273 476 921 1027 1057 1105 1121 1208 1376 1391 1396 1411 1429 1448 2849 2855 2889 2900 2909 2956", "structure_Å": "Al1 0.00 0.00 2.04; C2 1.39 3.32 2.84; H3 0.91 2.95 3.77; H4 0.62 3.87 2.28; H5 2.18 4.04 3.13; N6 1.93 2.22 2.05; C7 2.87 1.45 2.86; H8 3.72 2.08 3.18; H9 2.39 1.04 3.77; H10 3.27 0.59 2.29; Al(s) 1.68 -0.81 0.02; Al(s) -1.43 1.11 0.07; Al(s) 1.24 1.87 0.31; Al(s) -0.89 -1.56 0.11"}}, "run_times": ["a search for a fragment's poses with the learned potential PET-MAD (100 atoms): 743 s on 16 vCPUs (Intel Xeon).", "a search for a step's saddles with the learned potential PET-MAD (100 atoms): 978 s on 16 vCPUs (Intel Xeon).", "rev-vdW-DF2 search for a saddle and its ends in our DFT code, with the learned potential PET-MAD choosing the steps, 2 runs (100 atoms): 398 to 827 s each on 16 vCPUs (AMD EPYC).", "rev-vdW-DF2 relaxation of a slab in our DFT code (90 atoms): 31 s on 16 vCPUs (AMD EPYC).", "rev-vdW-DF2 single point on a slab in our DFT code, with a search for lower electronic states, 3 runs (90 to 100 atoms): 43 to 671 s each on 16 vCPUs (Intel Xeon).", "r²SCAN+rVV10 single point on a slab in our DFT code, with a search for lower electronic states, 2 runs (90 to 100 atoms): 113 to 135 s each on 16 vCPUs (AMD EPYC).", "optB88-vdW single point on a slab in our DFT code, with a search for lower electronic states, 2 runs (90 to 100 atoms): 32 to 66 s each on 16 vCPUs (AMD EPYC).", "RPBE single point on a slab in our DFT code, with a search for lower electronic states, 2 runs (90 to 100 atoms): 33 to 42 s each on 16 vCPUs (AMD EPYC).", "searches for saddles and their ends with a learned potential, and not DFT (100 atoms): 20 s on one shared H100.", "rev-vdW-DF2 force constants of an adsorbate by finite differences in our DFT code, 2 runs (100 atoms): 456 to 473 s each on 16 vCPUs (AMD EPYC)."]}